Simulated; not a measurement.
{"formula": "Mg6PtIn", "space_group": "R-3m", "property": "relaxed structure and formation energy", "method": {"name": "r²SCAN", "program": "dft", "known_error": "On alloys and other crystals with few anions or none in our tests, it missed measured formation enthalpies by 0.05 eV per atom and volumes by 1.5% on average. Its competing phases and elements may have used any of our builds. Put on one zero, their energies agreed within 0.13 meV per atom in nine of ten, but about one magnetic run in fifty ended in another state."}, "notes": ["A learned potential took the relaxation's first steps, and DFT finished it. No distortion of lower symmetry was looked for, except any that an order of spins or orbitals brings, so the crystal may be unstable against one.", "The values with spin–orbit coupling rest on a further run, with no atom moved. All the others leave it out.", "The hull is built from a list of measured and predicted phases of these elements, in the same method. Most of those were relaxed by a learned potential and then loosely by DFT, which in a few left the potential's cell as it was.", "In our tests the cohesive energies of 22 transition metals missed by 0.4 eV per atom on average, and a compound carries its elements' errors in proportion.", "The states at the Fermi level are averaged over about 0.1 eV.", "A label such as Mg1 counts that element's sites, in the structure's order.", "The formation energy is relative to hcp Mg, fcc Pt and tetragonal In.", "Our list of phases has no other structure of this formula, so none was compared."], "structure": {"cell": {"a": 4.784, "c": 23.505}, "sites": [["Mg", "6c", 0, 0, 0.117], ["Mg", "6c", 0, 0, 0.2511], ["Mg", "6c", 0, 0, 0.3695], ["Pt", "3a", 0, 0, 0], ["In", "3b", 0, 0, 0.5]], "relaxed_in": "r²SCAN", "before_relaxation": {"source": "a calculated one from the Alexandria database", "space_group": "R-3m", "cell": {"a": 4.838, "c": 23.609}, "sites": [["Mg", "6c", 0, 0, 0.1166], ["Mg", "6c", 0, 0, 0.2497], ["Mg", "6c", 0, 0, 0.3691], ["Pt", "3a", 0, 0, 0], ["In", "3b", 0, 0, 0.5]]}}, "values": {"formation_energy_eV_per_atom": -0.292, "energy_above_hull_meV_per_atom": 73, "cohesive_energy_eV_per_atom": 2.59, "band_gap_eV": 0.0, "states_at_fermi_level_per_eV_per_atom": 0.29, "unenhanced_sommerfeld_coefficient_mJ_per_K2_per_mol_of_atoms": 0.68, "density_g_per_cm3": 4.87, "volume_Å3_per_atom": 19.41, "magnetic_order": "none", "formation_energy_with_spin_orbit_eV_per_atom": -0.285, "band_gap_with_spin_orbit_eV": 0.0, "states_at_fermi_level_with_spin_orbit_per_eV_per_atom": 0.28, "dimensions_of_bonding": 3, "is_polar": false, "nearest_neighbours_Å": {"Mg–Pt": 2.75, "Mg–Mg": 2.78, "Mg–In": 3.0}, "neighbours": {"Mg1": "1 Pt at 2.75 Å, 7 Mg (3 at 2.88, 1 at 3.15 and 3 at 3.35 Å) and 3 In at 3.00 Å", "Mg2": "8 Mg at 2.78 to 3.15 Å, 3 Pt at 3.37 Å and 3 In at 3.40 Å", "Mg3": "10 Mg at 2.78 to 3.35 Å, 3 Pt at 2.89 Å and 1 In at 3.07 Å", "Pt": "8 Mg (2 at 2.75 and 6 at 2.89 Å) [cube]", "In": "14 Mg (6 at 3.00, 2 at 3.07 and 6 at 3.40 Å)"}, "lowest_mixture_of_other_formulas": [{"formula": "Mg3In", "space_group": "Pm-3m", "share_of_atoms": 0.5, "formation_energy_eV_per_atom": -0.111, "structure_is_from": "the Materials Project"}, {"formula": "Mg3Pt", "space_group": "P6_3cm", "share_of_atoms": 0.5, "formation_energy_eV_per_atom": -0.62, "structure_is_from": "the Materials Project"}], "energy_above_that_mixture_meV_per_atom": 73}, "notes_on_the_results": {"notes": ["No moments survive from a start with parallel spins."]}, "run_times": {"relaxation_and_ground_state": ["The learned potential PET-MAD, first guess at the structure, which DFT may not use (8 atoms): 12 s on 4 vCPUs (AMD EPYC).", "r²SCAN single point, 4 runs (8 atoms): from 8 s (64 k-points, spin-polarised) to 21 s (784 k-points) on 4 vCPUs (Intel Xeon), summing to 55 s.", "r²SCAN relaxation (8 atoms, 256 k-points, 5 steps): 19 s on 4 vCPUs (Intel Xeon).", "r²SCAN single point with band energies (8 atoms, 256 k-points, bands at 154 k-points): 20 s on 4 vCPUs (Intel Xeon).", "r²SCAN single point with density of states (8 atoms, 108 k-points, 864-point k-mesh for the density of states): 17 s on 4 vCPUs (Intel Xeon).", "r²SCAN+SOC single point with density of states (8 atoms, 108 k-points, 864-point k-mesh for the density of states): 24 s on 16 vCPUs (Intel Xeon).", "Together these used 15 vCPU-minutes."]}}